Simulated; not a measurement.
{"formula": "PdS", "space_group": "P4_2/m", "property": "relaxed structure and ground state", "method": {"name": "MS2", "program": "VASP 6.6.1", "in_general": "The crystal is relaxed with density functional theory in VASP, a plane-wave PAW code, using MS2, a meta-GGA functional, with spin. DFT starts from a learned potential's guess (PET-MAD or PET-OMat) where that lies near the starting structure, and from the starting structure too where the guess goes far. A few collinear magnetic orders are tried wherever a moment survives, and the relaxation keeps the starting symmetry unless such an order lowers it. All this is at 0 K, for perfectly ordered crystals, without zero-point energy, spin–orbit coupling, a Hubbard U or long-range dispersion forces. VASP gives the energies, forces and stresses, and our own optimiser moves the atoms and the cell, with the stress corrected for the finite cutoff. In our tests, runs on one structure settled in states up to 0.17 eV per atom apart, and volumes were up to 8% too small."}, "values": {"volume_Å3_per_atom": 17.3, "density_g_per_cm3": 6.65, "formation_energy_eV_per_atom": -0.365, "band_gap_eV": 0.27, "least_direct_gap_eV": 0.36, "magnetic_order": "none"}, "structure": {"cell": {"a": 6.455, "c": 6.643}, "sites": [["Pd", "2c", 0, 0.5, 0], ["Pd", "2e", 0, 0, 0.25], ["Pd", "4j", 0.467, 0.2581, 0], ["S", "8k", 0.1935, 0.308, 0.2288]], "relaxed_in": "MS2", "starting_structure": "a measured one from the Crystallography Open Database", "before_relaxation": {"space_group": "P4_2/m", "cell": {"a": 6.429, "c": 6.611}, "sites": [["Pd", "2c", 0, 0.5, 0], ["Pd", "2e", 0, 0, 0.25], ["Pd", "4j", 0.4678, 0.2571, 0], ["S", "8k", 0.1936, 0.3075, 0.229]]}}, "measured": ["Measured at an unlisted temperature: a = 6.429 Å and c = 6.611 Å (Brese et al., Acta Crystallographica C, 1985; COD 9013399). The relaxed volume is 1.3% larger. In the measured cell, the relaxed fractional coordinates put every atom within 0.01 Å of its measured place."], "notes_on_the_results": {"notes": ["Relaxed PdS: space group P4_2/m, 16 atoms in the primitive cell, 17.30 Å³ per atom, 6.65 g/cm³", "Neighbours: Pd1 has 8 S (4 at 2.33 and 4 at 3.33 Å) [PdS₄ square, angles 82 to 98°]. Pd2 has 4 S at 2.35 Å [PdS₄ square]. Pd3 has 4 S at 2.35 Å [PdS₄ square, angles 81 to 100°]. S has 5 Pd (1 at 2.33, 3 at 2.35 and 1 at 3.33 Å). The shortest Pd–Pd distance is 3.15 Å.", "Formation energy: −0.365 eV per atom, from fcc Pd (space group Fm-3m, ferromagnetic in MS2, unlike the real metal) and orthorhombic S₈ (space group Fddd).", "Magnetism: no moments survive from a start with parallel spins.", "Band gap (MS2): 0.27 eV, indirect, from Z to Γ. The least direct gap is 0.36 eV, at Γ."]}, "run_times": {"this_calculation": ["VASP, MS2 single point (16 atoms, 3×3×3 k-mesh, spin-polarised, light settings): 4.4 min on 4 vCPUs (AMD EPYC).", "VASP, MS2 single point, 2 runs (16 atoms): 2.7 min (96 k-points) and 3.3 min (128 k-points) on 16 vCPUs (AMD EPYC).", "The learned potential PET-OMat, finite-difference Hessian to precondition DFT's relaxation (16 atoms): 12 s on 4 vCPUs (Intel Xeon).", "VASP, MS2 relaxation (16 atoms, 36 k-points, 3 steps): 4.4 min on 16 vCPUs (AMD EPYC).", "VASP, MS2 single point with band energies (16 atoms, 96 k-points, bands at 98 k-points): 11 min on 16 vCPUs (AMD EPYC).", "Together these used 6.1 vCPU-hours."]}}